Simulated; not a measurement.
{"what": "The passage of one Zr atom through monolayer 1H-TaS₂ with no defect.", "series": ["Metals through monolayer 1H-TaS₂ with no defect (the metal changes)", "Zr through openings in monolayer 1H-TaS₂ (the opening changes)", "Zr through sheets with no defect (the sheet changes)"], "method": "Plane-wave PAW DFT in our DFT code, with a smooth cutoff about 330 eV, Gaussian smearing of 0.1 eV, a dipole correction and a search for lower electronic states at each minimum and top. Structures, and every value that names no other method, are from rev-vdW-DF2 on a shifted 2×2 k-mesh, at its own lattice constant. The values of r²SCAN+rVV10, RPBE are single points at those structures, and not their own minima or saddles. RPBE has no dispersion. In our tests r²SCAN+rVV10 made cells of this sheet magnetic with no guest, which is probably false and makes that method's values noisy. Each value under energies includes the change that rev-vdW-DF2 gave on a shifted 4×4 k-mesh. The periodic cell is neutral, with one guest, and the sheet free-standing, with no substrate, metal film or field. Energies are static, with no zero-point or thermal terms, and with collinear spin and no spin–orbit coupling.", "search": "The learned potential PET-MAD-S 1.6 proposed the structures: it dropped the atom on up to ten spots of each face (or of one, where they're alike) and put it at 16 random places in the sheet, all within 2.5 Å of the cell's middle, and relaxed 7 ways through, of which 2 had their minima relaxed in DFT. The minima and tops given here were then relaxed in rev-vdW-DF2, with every atom free and the cell fixed, the tops by a climbing elastic band. The atom was also dropped on any of the usual sites that those lacked in rev-vdW-DF2 itself. The path is the lowest over all those hops, which may be joined through copies by symmetry. Hops that looked far lower than the highest weren't climbed. No path was tried on which the atom stays behind in place of one of the sheet's, so a lower route may exist.", "lab_check": "The barriers are unchecked, as we found no measured one for a metal's passage through a known opening. Against related measurements, mostly on supported sheets or bulk crystals, r²SCAN+rVV10 missed two of our marks. Taking a top under the free atom's energy plus 0.3 eV as passable, it gave 4 of 5 reported outcomes (3 of them inferred with DFT's help), but not the only one that was blocked, Au at bilayer silica. For K on graphene it gave a binding 46% (0.46 eV) stronger, and a height just over 7% lower, than those on graphite, against marks of 25% and 7%. It met our marks on 6 bond lengths in graphene's holes (1.2% off on average; 4 are EXAFS fits of N-doped carbon powders) and on adatoms' sites and magnetism (5 of 6 right, but not Co's site).", "known_errors": "The search can miss a lower path or minimum. A second one, with other random starts and twice the effort, moved 5 of 58 random cases' barriers by over 0.1 eV: one down by 0.4 eV (53%), and four up by 8 to 14%. Another learned potential led DFT to a barrier over 0.1 eV lower in 2 of 27 (by 4 to 5%), and to such a deeper minimum in 1 of 28 (by 7% of its binding). Cells about twice as large moved 10 barriers by 0.05 eV on average (1.5% of their mean, but 45% of the smallest), and their binding energies by up to 7%, though the cases that depend most on the k-mesh weren't among them. In 4 cases VASP, on the same structures, differed by up to 0.02 eV in the barrier (at most 8%) and up to 0.13 eV in the binding energy (29% of that one).", "definitions": "A minimum counts if the guest has pulled none of the sheet's atoms from its place, or else only where no other was found. A landing is the lowest such one that an atom dropped from that side relaxed into, which can lie within the sheet, or at which the proposed paths stopped at over 2.1 Å from the middle on that side, if the way from there has the same top. A barrier is the path's top over that landing, so it leaves out the energy to get away again afterwards. The binding energy is the free atom's and the empty sheet's, less that of the deepest minimum that counts, which needn't lie on the path. A height is over the sheet's middle plane, as that lies about the atom. The solid metal is hcp Zr.", "empty_sheet": {"cell": "Ta16S32", "unstrained_lattice_constant_A": 3.325, "faces_are_alike": true, "widest_straight_channel_radius_to_the_nuclei_A": 1.92, "cell_moment_muB": {"rev-vdW-DF2": 0.0, "r²SCAN+rVV10": 0.02, "RPBE": 0.05}, "work_function_of_the_upper_face_eV": 6.12}, "free_atom_moment_muB": {"rev-vdW-DF2": 2.0, "r²SCAN+rVV10": 4.0, "RPBE": 2.0}, "energies": {"barrier_from_above_eV": {"rev-vdW-DF2": 3.92, "r²SCAN+rVV10": 4.2, "RPBE": 3.93}, "binding_energy_eV": {"rev-vdW-DF2": 7.47, "r²SCAN+rVV10": 6.79, "RPBE": 6.55}, "top_over_the_free_atom_eV": {"rev-vdW-DF2": -3.56, "r²SCAN+rVV10": -2.59, "RPBE": -2.61}, "deepest_minimum_over_the_solid_metal_eV": {"rev-vdW-DF2": -1.12}, "top_over_the_solid_metal_eV": {"rev-vdW-DF2": 2.8}}, "agreement": {"barrier_from_above": "The 3 functionals span 0.28 eV (7% of rev-vdW-DF2's value), and agree on the sign.", "binding_energy": "The 3 functionals span 0.92 eV (12% of rev-vdW-DF2's value), and agree on the sign.", "top_over_the_free_atom": "The 3 functionals span 0.97 eV (27% of rev-vdW-DF2's value), and agree on the sign."}, "rates": {"about": "log₁₀ of the passages a second of an atom at the upper landing, by Arrhenius's law with an assumed, and not calculated, attempt frequency of 10¹³ per second. It leaves out getting away on the far side, and the atom's leaving by easier ways.", "at_100_C": {"rev-vdW-DF2": -39.9, "r²SCAN+rVV10": -43.7, "RPBE": -40.1, "spread_in_decades": 3.8}, "at_400_C": {"rev-vdW-DF2": -16.3, "r²SCAN+rVV10": -18.4, "RPBE": -16.4, "spread_in_decades": 2.1}}, "landing_from_above": {"height_A": 2.48, "nearest_neighbours_A": {"S": [2.35, 2.35, 2.35], "Ta": [3.13, 3.13, 3.14]}, "guest_hirshfeld_moment_muB": 0.0, "guest_bader_charge_e": 1.57, "largest_move_of_a_sheet_atom_A": 0.26, "cell_moment_muB": {"rev-vdW-DF2": 0.0, "r²SCAN+rVV10": 1.52, "RPBE": 0.0}, "work_function_of_the_upper_face_eV": 4.99}, "top_of_the_path": {"height_A": 0.58, "nearest_neighbours_A": {"S": [2.37, 2.44, 2.44, 2.67, 2.72], "Ta": [2.85, 2.88, 3.07, 3.27]}, "guest_hirshfeld_moment_muB": 0.0, "guest_bader_charge_e": 1.64, "sheet_bonds_opened": ["S–Ta from 2.48 to 3.24 Å", "S–Ta from 2.48 to 4.31 Å", "S–Ta from 2.48 to 4.81 Å"], "sheet_bonds_made": ["S–Ta from 4.14 to 2.66 Å"], "largest_move_of_a_sheet_atom_A": 1.82, "cell_moment_muB": {"rev-vdW-DF2": 0.0, "r²SCAN+rVV10": 0.36, "RPBE": 0.0}, "work_function_of_the_upper_face_eV": 5.63, "energy_of_bending_the_sheet_alone_eV": 6.63}, "path": {"about": "From above to below, in rev-vdW-DF2, without the finer mesh. Energies count from the landing from above, and the images' include the smearing's entropy.", "steps": [{"minimum_eV": 0.0, "height_A": 2.48, "nearest_neighbours_A": {"S": [2.35, 2.35, 2.35], "Ta": [3.13, 3.13, 3.14]}}, {"hop": "not climbed, as it looked far lower than the highest"}, {"minimum_eV": 1.79, "height_A": 1.67, "nearest_neighbours_A": {"S": [2.34, 2.41, 2.64, 2.67, 2.71], "Ta": [2.91, 2.96, 3.45, 3.55]}}, {"hop": "climbed", "top_eV": 3.94, "images_height_A": [1.67, 1.53, 0.95, 0.58, 0.19, -0.2, -0.27, -0.66, -1.08], "images_eV": [1.78, 2.86, 3.68, 3.95, 3.35, 3.21, 3.06, 2.55, 1.81], "images_cell_moment_muB": [0, 0, 0, 0, 0, 0, 0, 0, 0]}, {"minimum_eV": 1.81, "height_A": -1.08, "nearest_neighbours_A": {"S": [2.39, 2.41, 2.47, 2.64, 2.74], "Ta": [2.98, 3.09, 3.13, 3.52, 3.63]}}, {"hop": "not climbed, as it looked far lower than the highest"}, {"minimum_eV": 1.79, "height_A": -1.67, "nearest_neighbours_A": {"S": [2.34, 2.41, 2.64, 2.67, 2.71], "Ta": [2.91, 2.96, 3.45, 3.55]}}, {"hop": "not climbed, as it looked far lower than the highest"}, {"minimum_eV": 0.0, "height_A": -2.48, "nearest_neighbours_A": {"S": [2.35, 2.35, 2.35], "Ta": [3.13, 3.13, 3.14]}}], "higher_paths_tops_eV": [4.27]}, "structures": {"about": "Cartesian positions in Å, from rev-vdW-DF2, of the guest and of 24 of the sheet's atoms about its way.", "cell": [[13.302, 0.0, 0.0], [-6.651, 11.52, 0.0], [0.0, 0.0, 17.0]], "empty": ["Ta 0.00 1.92 0.00", "S 1.66 0.96 1.57", "S 1.66 0.96 -1.57", "S 0.00 3.84 1.57", "S 0.00 3.84 -1.57", "Ta 3.34 -3.84 0.00", "Ta 1.66 -0.96 0.00", "S 3.32 -1.92 1.56", "S 3.32 -1.92 -1.56", "Ta 3.31 1.92 0.00", "Ta -3.32 -3.83 0.00", "S -1.67 -4.80 1.57", "S -1.67 -4.80 -1.56", "S -3.33 -1.92 1.57", "S -3.33 -1.92 -1.57", "Ta -3.33 1.92 0.00", "S -1.66 0.96 1.57", "S -1.66 0.96 -1.57", "Ta -0.01 -3.83 0.00", "S 1.66 -4.80 1.55", "S 1.66 -4.80 -1.55", "Ta -1.67 -0.96 0.00", "S 0.00 -1.92 1.57", "S 0.00 -1.92 -1.57"], "landing_from_above": ["Zr 0.00 0.00 2.55", "Ta 0.00 1.95 0.09", "S 1.87 1.08 1.64", "S 1.63 0.94 -1.48", "S 0.00 3.87 1.62", "S 0.00 3.81 -1.53", "Ta 3.30 -3.83 0.01", "Ta 1.68 -0.97 0.09", "S 3.35 -1.94 1.62", "S 3.30 -1.90 -1.52", "Ta 3.39 1.96 -0.06", "Ta -3.30 -3.83 0.01", "S -1.66 -4.86 1.52", "S -1.69 -4.79 -1.61", "S -3.36 -1.94 1.62", "S -3.30 -1.90 -1.52", "Ta -3.39 1.96 -0.06", "S -1.87 1.08 1.64", "S -1.63 0.94 -1.47", "Ta 0.00 -3.92 -0.06", "S 1.66 -4.86 1.52", "S 1.69 -4.79 -1.61", "Ta -1.68 -0.97 0.09", "S 0.00 -2.16 1.63", "S 0.00 -1.89 -1.47"], "top_of_the_path": ["Zr 0.01 -0.69 0.63", "Ta 0.01 2.24 -0.29", "S 1.42 1.25 1.82", "S 1.54 0.62 -1.20", "S -0.10 3.87 1.44", "S -0.03 4.06 -1.78", "Ta 3.40 -3.99 0.39", "Ta 2.73 -0.80 1.46", "S 4.15 -2.38 2.30", "S 3.13 -1.87 -0.72", "Ta 3.20 1.98 0.06", "Ta -3.35 -3.89 -0.19", "S -1.76 -4.77 1.61", "S -1.55 -4.82 -1.51", "S -3.02 -1.79 0.99", "S -3.70 -2.16 -2.14", "Ta -3.51 2.00 -0.36", "S -1.75 0.97 0.93", "S -1.74 1.38 -2.19", "Ta 0.04 -3.94 0.29", "S 1.69 -5.05 1.78", "S 1.68 -4.67 -1.33", "Ta -2.23 -0.66 -1.18", "S 0.76 -2.29 2.22", "S -0.26 -2.04 -1.38"]}, "run_times": ["relaxation with rev-vdW-DF2 in our DFT code (3 atoms): 9 s on 8 vCPUs (AMD EPYC).", "starting structures, relaxed by the learned potential PET-MAD-S 1.6 (48 atoms): 29 s on 4 vCPUs (AMD EPYC).", "rev-vdW-DF2 relaxations in our DFT code, with searches for lower electronic states, 14 runs (48 to 49 atoms): 63 to 451 s each on 16 vCPUs (AMD EPYC).", "a search for resting places and paths, by the learned potential PET-MAD-S 1.6 (49 atoms): 1,127 s on 8 vCPUs (AMD EPYC).", "rev-vdW-DF2 climbing elastic band in our DFT code, with a search for lower electronic states at its top, 4 runs (49 atoms): 315 to 425 s each on 16 vCPUs (AMD EPYC).", "single points in our DFT code, with searches for lower electronic states, by rev-vdW-DF2, r²SCAN+rVV10, RPBE, 4 runs (1 to 49 atoms): 58 to 1,564 s each on 16 vCPUs (AMD EPYC).", "single points in our DFT code, with searches for lower electronic states, by rev-vdW-DF2 (48 atoms): 114 s on 16 vCPUs (AMD EPYC).", "rev-vdW-DF2 single points of the free atom in our DFT code, from 2 starts of its spin, with searches for lower electronic states (1 atoms): 64 s on 8 vCPUs (AMD EPYC).", "r²SCAN+rVV10 single points of the free atom in our DFT code, from 2 starts of its spin, with searches for lower electronic states (1 atoms): 160 s on 8 vCPUs (Intel Xeon).", "RPBE single points of the free atom in our DFT code, from 2 starts of its spin, with searches for lower electronic states (1 atoms): 135 s on 8 vCPUs (Intel Xeon).", "rev-vdW-DF2 relaxation of the solid metal in our DFT code (2 atoms): 14 s on 8 vCPUs (AMD EPYC)."]}